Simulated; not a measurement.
{"formula": "Zr5TiCo6", "space_group": "C2/m", "property": "plasma frequency and Fermi velocity", "method": {"name": "r²SCAN", "program": "The DFT code and BoltzTraP2 26.3.1", "known_error": "In our tests on 28 metals, its plasma frequencies missed the measured ones by 13% in the median and were mostly too high, most of all in the magnets Fe and FeSn, at 1.7 and 2.6 times the measured."}, "notes": ["BoltzTraP2 interpolated the bands from 3275 irreducible k-points. The sums over the Fermi surface are at 300 K, without spin–orbit coupling. The plasma frequency is Drude's, unscreened. All electrons are taken to have one mean free path λ, which isn't calculated. Correlations that make electrons heavier are left out.", "These are the figures of the magnetic order that is given, and can change much with that order.", "The remaining notes are on the crystal's structure and ground state.", "r²SCAN puts the magnetic metals Cr, Fe and Co too low in energy beside many of their compounds, so one that has been made can seem unstable, most of all where that element is among its competing phases.", "r²SCAN can give a metal moments that are too large, or that the real one lacks, and can choose the wrong order."], "structure": {"cell": {"a": 14.605, "b": 4.191, "c": 6.337, "beta": 102.57}, "sites": [["Zr", "2a", 0, 0, 0], ["Zr", "4i", 0.3254, 0, 0.9119], ["Zr", "4i", 0.3295, 0, 0.415], ["Ti", "2c", 0, 0, 0.5], ["Co", "4i", 0.1392, 0, 0.3262], ["Co", "4i", 0.1395, 0, 0.8137], ["Co", "4i", 0.4999, 0, 0.2659]], "relaxed_in": "r²SCAN", "starting_structure": "a calculated one from the Alexandria database"}, "values": {"plasma_frequency_eV": 2.92, "rms_fermi_velocity_1e5_m_per_s": 3.22, "resistivity_times_mean_free_path_1e-16_ohm_m2": 20.8, "lowest_plasma_frequency_eV": 1.65, "highest_plasma_frequency_eV": 3.45, "resistivity_times_mean_free_path_along_best_axis_1e-16_ohm_m2": 15.2, "resistivity_times_mean_free_path_along_worst_axis_1e-16_ohm_m2": 52.4}, "ground_state": {"method": "r²SCAN", "program": "dft", "energy_above_hull_meV_per_atom": 70, "magnetic_order": "antiferromagnetic"}, "notes_on_the_results": {"notes": ["The plasma frequency is 3.45 eV along c, 3.31 along b and 1.65 normal to the bc plane, with a root mean square of 2.92. On their own k-mesh, these sums have 0.50 states per eV and atom at the Fermi level.", "The resistivity times λ is 15.2 × 10⁻¹⁶ Ω m² along c, 16.9 along b and 52.4 normal to the bc plane, with a harmonic mean of 20.8."]}, "run_times": {"this_property": ["r²SCAN single point with band energies, 30 runs (24 atoms, 288 k-points, spin-polarised): from 1.7 min (bands at 252 k-points) to 3.4 min (bands at 251 k-points) on 16 vCPUs (AMD EPYC), summing to 81 min.", "BoltzTraP2, band interpolation and Boltzmann transport, 4 runs (24 atoms, 22 bands): from 3 s (161 irreducible k-points) to 12 s (1,200 irreducible k-points) on 4 vCPUs (AMD EPYC), summing to 24 s.", "BoltzTraP2, band interpolation and Boltzmann transport (24 atoms, 22 bands, 3,275 irreducible k-points): 31 s on 32 vCPUs (Intel Xeon).", "Together these used 22 vCPU-hours."]}}